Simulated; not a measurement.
{"formula": "PtSnSe", "space_group": "P2_13", "property": "electronic permittivity and Born charges", "method": {"name": "HSE06 perturbation theory, with the ions held, on the structure from r²SCAN", "program": "dft", "known_error": "In our tests of HSE06 on 19 crystals without moments, the electronic permittivity was typically 2% from the measured one, and at worst 35% too low."}, "notes": ["The indices and the reflectance, at normal incidence, hold well below the gap and above the vibrations, and the polarisability is by Clausius and Mossotti's relation.", "Tensors have x along a and y in the plane of a and b, and a Born tensor is that of the atom at its site's listed position, with a row for each direction of the field.", "The structure's stability wasn't tested in HSE06.", "The values leave out spin–orbit coupling."], "caution": "Some of these results are doubtful; see the notes after them.", "values": {"electronic_permittivity": 20.1, "refractive_index": 4.48, "principal_refractive_indices": [4.482, 4.482, 4.482], "birefringence": 0.0, "reflectance_below_the_gap": 0.403, "electronic_polarisability_Å3_per_formula_unit": 13.0, "electronic_permittivity_tensor": [[20.1, 0, 0], [0, 20.1, 0], [0, 0, 20.1]], "born_charges_e": [{"site": "Pt", "mean": -2.65, "tensor": [[-2.65, -0.98, -0.54], [-0.54, -2.65, -0.98], [-0.98, -0.54, -2.65]]}, {"site": "Sn", "mean": 4.15, "tensor": [[4.15, -0.06, 0.09], [0.09, 4.15, -0.06], [-0.06, 0.09, 4.15]]}, {"site": "Se", "mean": -1.5, "tensor": [[-1.5, 1.07, -0.06], [-0.06, -1.5, 1.07], [1.07, -0.06, -1.5]]}]}, "structure": {"cell": {"a": 6.319}, "sites": [["Pt", "4a", 0.003, 0.003, 0.003], ["Sn", "4a", 0.378, 0.378, 0.378], ["Se", "4a", 0.6221, 0.6221, 0.6221]], "relaxed_in": "r²SCAN", "starting_structure": "a calculated one from the Materials Project"}, "ground_state": {"method": "r²SCAN", "program": "dft", "energy_above_hull_meV_per_atom": 7, "magnetic_order": "none"}, "notes_on_the_results": {"notes": ["Where the gap without exact exchange is narrow or closed, as it is here, HSE06's electronic permittivity can be far off.", "The remaining notes are on the crystal's structure and ground state.", "The crystal lies 7 meV per atom above another structure of this formula, one built by analogy with a form of PtGeSe, in space group Pca2_1.", "At its size, the gap in r²SCAN is typically 20 to 40% too narrow, by our tests, and can be under half the real one."]}, "run_times": {"this_property": ["HSE06 single point (12 atoms, 32 k-points): 28 s on 16 vCPUs (Intel Xeon).", "HSE06 DFPT permittivity and Born charges with their ground state (12 atoms, 32 k-points, further k-points of its own for the field's response): 5.5 min on 32 vCPUs (Intel Xeon).", "Together these used 3.1 vCPU-hours."]}}